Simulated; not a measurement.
{"formula": "LaRhPdGe2", "space_group": "P4/nmm", "property": "electric field gradients and quadrupole couplings", "method": {"name": "r²SCAN", "program": "our DFT code", "known_error": "In our tests on 74 crystals, 83 quadrupole couplings of various elements lay typically 10% from the measured ones, and within 25% four times in five, though small ones can be far off."}, "notes": ["The gradients are for atoms at rest. Vzz is the tensor's principal value of largest size. A coupling is the size of eQVzz/h, for the isotope's tabulated quadrupole moment Q (Stone, IAEA, INDC(NDS)-0833, 2021). A site's number counts its element's sites in the structure's order.", "The gradient at Pd is what is left of large parts that cancel. In our repeats of gradients over 0.3 × 10²¹ V/m² that passed our other checks, our DFT code's and VASP's sizes differed by over a quarter at 3 of 36 sites of Pd and 12 of 55 of Pt."], "caution": "Some of these results are doubtful; see the notes after them.", "values": {"sites": {"La": {"Vzz_1e21_V_per_m2": 4.06, "asymmetry": 0.0, "Vzz_axis": "along c (towards a neighbouring Rh)", "isotope": "139La", "quadrupole_coupling_size_MHz": 20.2, "highest_NQR_line_MHz": 4.33}, "Rh": {"Vzz_1e21_V_per_m2": -0.87, "asymmetry": 0.0}, "Pd": {"Vzz_1e21_V_per_m2": 4.62, "asymmetry": 0.0, "isotope": "105Pd", "quadrupole_coupling_size_MHz": 73.7, "highest_NQR_line_MHz": 22.1}, "Ge1": {"Vzz_1e21_V_per_m2": -6.69, "asymmetry": 0.0, "isotope": "73Ge", "quadrupole_coupling_size_MHz": 31.7, "highest_NQR_line_MHz": 5.29}, "Ge2": {"Vzz_1e21_V_per_m2": -2.08, "asymmetry": 0.0, "isotope": "73Ge", "quadrupole_coupling_size_MHz": 9.87, "highest_NQR_line_MHz": 1.65}}}, "structure": {"origin_choice": 2, "cell": {"a": 4.395, "c": 9.884}, "sites": [["La", "2c", 0.25, 0.25, 0.2562], ["Rh", "2c", 0.25, 0.25, 0.621], ["Pd", "2a", 0.75, 0.25, 0], ["Ge", "2b", 0.75, 0.25, 0.5], ["Ge", "2c", 0.25, 0.25, 0.8674]], "relaxed_in": "r²SCAN", "starting_structure": "a calculated one from the Alexandria database"}, "ground_state": {"method": "r²SCAN", "program": "our DFT code", "energy_above_hull_meV_per_atom": 15, "magnetic_order": "none"}, "notes_on_the_results": {"notes": ["At Rh, Pd, Ge1 and Ge2, a coarser mesh of k-points may change the gradient by up to a quarter, or by 0.04 × 10²¹ V/m² where it is small.", "The remaining notes are on the crystal's structure and ground state.", "Another structure of this formula, one from the Materials Project in space group P4/nmm too but with its atoms arranged differently, lies 12 meV per atom below the crystal."]}, "run_times": {"this_property": ["Our DFT code, r²SCAN single point with electric field gradients (10 atoms, 2,028 k-points): 20 s on 16 vCPUs (AMD EPYC).", "Our DFT code, r²SCAN single point with electric field gradients (10 atoms, 968 k-points): 33 s on 4 vCPUs (AMD EPYC).", "Together these used 7.5 vCPU-minutes."]}}